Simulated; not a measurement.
{"series": "Ions by the loss of OCH2CF3 from MMe2(OCH2CF3), in the gas", "what_changes": "the central atom, M", "about": "These values are gathered from the members' own records, and the series may have further members that aren't given here. A pair of members is compared in the methods that have both. The methods disagree on it if two put it in opposite orders, each by more than any stated margin, and it's otherwise too close to tell if one is within that margin. Signs are counted likewise. A percentage is null where the mean size is within the margin. Agreement between methods doesn't show that they're right.", "quantities": [{"quantity": "the threshold at 0 K of dissociative attachment, with the electron on what is lost, in eV", "methods_and_checks": ["A threshold is the least energy that an electron has to bring for the parts at rest, with no barrier or resonance calculated, and a negative one means that the step gives out energy. Single points in PySCF, in a triple-zeta basis with diffuse functions (quadruple zeta for CCSD(T)), on ωB97X-D3(BJ) structures, with a shared spin–orbit shift and, unless the value is vertical, zero-point energy. A member may never have been made. Each ion has the lowest form that any start reached. Other isomers weren't searched for, and may lie lower. Thresholds of attachment aren't checked against measurements."], "members": [{"member": "e⁻ + BMe2(OCH2CF3) → BMe2 + OCH2CF3⁻", "ωB97M-V": 3.49, "PBE0-D3(BJ)": 3.33, "r²SCAN-D4": 3.19, "B2GP-PLYP-D3(BJ)": 3.4, "CCSD(T)": 3.46}, {"member": "e⁻ + AlMe2(OCH2CF3) → AlMe2 + OCH2CF3⁻", "ωB97M-V": 2.8, "PBE0-D3(BJ)": 2.57, "r²SCAN-D4": 2.56, "B2GP-PLYP-D3(BJ)": 2.72, "CCSD(T)": 2.76}, {"member": "e⁻ + GaMe2(OCH2CF3) → GaMe2 + OCH2CF3⁻", "ωB97M-V": 1.83, "PBE0-D3(BJ)": 1.77, "r²SCAN-D4": 1.74, "B2GP-PLYP-D3(BJ)": 1.9}, {"member": "e⁻ + InMe2(OCH2CF3) → InMe2 + OCH2CF3⁻", "ωB97M-V": 1.26, "PBE0-D3(BJ)": 1.16, "r²SCAN-D4": 1.14, "B2GP-PLYP-D3(BJ)": 1.26}], "agreement": {"margin": 0.05, "all methods": {"on_each_member's_sign": {"agree": 4, "disagree": 0}, "on_each_pair's_order": {"agree": 6, "disagree": 0}}, "PBE0-D3(BJ) against ωB97M-V": {"on_each_member's_sign": {"agree": 4, "disagree": 0}, "on_each_pair's_order": {"agree": 6, "disagree": 0}, "mean_difference": -0.138, "mean_absolute_difference_as_percent_of_the_mean_size": 5.9, "mean_absolute_difference_in_changes_between_members_as_percent_of_their_mean_size": 7.4}, "r²SCAN-D4 against ωB97M-V": {"on_each_member's_sign": {"agree": 4, "disagree": 0}, "on_each_pair's_order": {"agree": 6, "disagree": 0}, "mean_difference": -0.188, "mean_absolute_difference_as_percent_of_the_mean_size": 8.0, "mean_absolute_difference_in_changes_between_members_as_percent_of_their_mean_size": 9.8}, "B2GP-PLYP-D3(BJ) against ωB97M-V": {"on_each_member's_sign": {"agree": 4, "disagree": 0}, "on_each_pair's_order": {"agree": 6, "disagree": 0}, "mean_difference": -0.025, "mean_absolute_difference_as_percent_of_the_mean_size": 2.6, "mean_absolute_difference_in_changes_between_members_as_percent_of_their_mean_size": 7.3}, "CCSD(T) against ωB97M-V": {"on_each_member's_sign": {"agree": 2, "disagree": 0}, "on_each_pair's_order": {"agree": 1, "disagree": 0}, "mean_difference": -0.035, "mean_absolute_difference_as_percent_of_the_mean_size": 1.1, "mean_absolute_difference_in_changes_between_members_as_percent_of_their_mean_size": 1.4}}}, {"quantity": "the threshold at 0 K of dissociative ionisation, in eV", "methods_and_checks": ["A threshold is the least energy that an electron has to bring for the parts at rest, with no barrier or resonance calculated, and a negative one means that the step gives out energy. Single points in PySCF, in a triple-zeta basis with diffuse functions (quadruple zeta for CCSD(T)), on ωB97X-D3(BJ) structures, with a shared spin–orbit shift and, unless the value is vertical, zero-point energy. A member may never have been made. Each ion has the lowest form that any start reached. Other isomers weren't searched for, and may lie lower. The check that follows covers only the members that are marked as within it. On 16 measured thresholds of dissociative ionisation (of halomethanes, three hydrides and three carbonyls), ωB97M-V is off by a mean of 0.25 eV (2.1%), which passes the limit of 3% that was set beforehand, as do its trends."], "members": [{"member": "e⁻ + BMe2(OCH2CF3) → BMe2⁺ + OCH2CF3 + 2 e⁻", "ωB97M-V": 11.81, "PBE0-D3(BJ)": 11.74, "r²SCAN-D4": 11.66, "B2GP-PLYP-D3(BJ)": 11.88, "CCSD(T)": 12.05}, {"member": "e⁻ + AlMe2(OCH2CF3) → AlMe2⁺ + OCH2CF3 + 2 e⁻", "ωB97M-V": 11.25, "PBE0-D3(BJ)": 11.1, "r²SCAN-D4": 11.18, "B2GP-PLYP-D3(BJ)": 11.32, "CCSD(T)": 11.46}, {"member": "e⁻ + GaMe2(OCH2CF3) → GaMe2⁺ + OCH2CF3 + 2 e⁻", "ωB97M-V": 10.17, "PBE0-D3(BJ)": 10.01, "r²SCAN-D4": 10.11, "B2GP-PLYP-D3(BJ)": 10.26}, {"member": "e⁻ + InMe2(OCH2CF3) → InMe2⁺ + OCH2CF3 + 2 e⁻", "ωB97M-V": 9.53, "PBE0-D3(BJ)": 9.3, "r²SCAN-D4": 9.4, "B2GP-PLYP-D3(BJ)": 9.54}], "agreement": {"margin": 0.05, "all methods": {"on_each_member's_sign": {"agree": 4, "disagree": 0}, "on_each_pair's_order": {"agree": 6, "disagree": 0}}, "PBE0-D3(BJ) against ωB97M-V": {"on_each_member's_sign": {"agree": 4, "disagree": 0}, "on_each_pair's_order": {"agree": 6, "disagree": 0}, "mean_difference": -0.152, "mean_absolute_difference_as_percent_of_the_mean_size": 1.4, "mean_absolute_difference_in_changes_between_members_as_percent_of_their_mean_size": 6.2}, "r²SCAN-D4 against ωB97M-V": {"on_each_member's_sign": {"agree": 4, "disagree": 0}, "on_each_pair's_order": {"agree": 6, "disagree": 0}, "mean_difference": -0.103, "mean_absolute_difference_as_percent_of_the_mean_size": 1.0, "mean_absolute_difference_in_changes_between_members_as_percent_of_their_mean_size": 4.2}, "B2GP-PLYP-D3(BJ) against ωB97M-V": {"on_each_member's_sign": {"agree": 4, "disagree": 0}, "on_each_pair's_order": {"agree": 6, "disagree": 0}, "mean_difference": 0.06, "mean_absolute_difference_as_percent_of_the_mean_size": 0.6, "mean_absolute_difference_in_changes_between_members_as_percent_of_their_mean_size": 3.0}, "CCSD(T) against ωB97M-V": {"on_each_member's_sign": {"agree": 2, "disagree": 0}, "on_each_pair's_order": {"agree": 1, "disagree": 0}, "mean_difference": 0.225, "mean_absolute_difference_as_percent_of_the_mean_size": 2.0, "mean_absolute_difference_in_changes_between_members_as_percent_of_their_mean_size": 5.4}}}, {"quantity": "the threshold at 0 K of dissociative attachment, with the electron on what remains, in eV", "methods_and_checks": ["A threshold is the least energy that an electron has to bring for the parts at rest, with no barrier or resonance calculated, and a negative one means that the step gives out energy. Single points in PySCF, in a triple-zeta basis with diffuse functions (quadruple zeta for CCSD(T)), on ωB97X-D3(BJ) structures, with a shared spin–orbit shift and, unless the value is vertical, zero-point energy. A member may never have been made. Each ion has the lowest form that any start reached. Other isomers weren't searched for, and may lie lower. Thresholds of attachment aren't checked against measurements."], "members": [{"member": "e⁻ + BMe2(OCH2CF3) → BMe2⁻ + OCH2CF3", "ωB97M-V": 5.89, "PBE0-D3(BJ)": 5.77, "r²SCAN-D4": 5.7, "B2GP-PLYP-D3(BJ)": 5.93, "CCSD(T)": 5.82}, {"member": "e⁻ + AlMe2(OCH2CF3) → AlMe2⁻ + OCH2CF3", "ωB97M-V": 4.33, "PBE0-D3(BJ)": 4.13, "r²SCAN-D4": 4.2, "B2GP-PLYP-D3(BJ)": 4.41, "CCSD(T)": 4.31}, {"member": "e⁻ + GaMe2(OCH2CF3) → GaMe2⁻ + OCH2CF3", "ωB97M-V": 3.31, "PBE0-D3(BJ)": 3.21, "r²SCAN-D4": 3.22, "B2GP-PLYP-D3(BJ)": 3.45}, {"member": "e⁻ + InMe2(OCH2CF3) → InMe2⁻ + OCH2CF3", "ωB97M-V": 2.49, "PBE0-D3(BJ)": 2.34, "r²SCAN-D4": 2.34, "B2GP-PLYP-D3(BJ)": 2.52}], "agreement": {"margin": 0.05, "all methods": {"on_each_member's_sign": {"agree": 4, "disagree": 0}, "on_each_pair's_order": {"agree": 6, "disagree": 0}}, "PBE0-D3(BJ) against ωB97M-V": {"on_each_member's_sign": {"agree": 4, "disagree": 0}, "on_each_pair's_order": {"agree": 6, "disagree": 0}, "mean_difference": -0.143, "mean_absolute_difference_as_percent_of_the_mean_size": 3.6, "mean_absolute_difference_in_changes_between_members_as_percent_of_their_mean_size": 2.9}, "r²SCAN-D4 against ωB97M-V": {"on_each_member's_sign": {"agree": 4, "disagree": 0}, "on_each_pair's_order": {"agree": 6, "disagree": 0}, "mean_difference": -0.14, "mean_absolute_difference_as_percent_of_the_mean_size": 3.5, "mean_absolute_difference_in_changes_between_members_as_percent_of_their_mean_size": 2.9}, "B2GP-PLYP-D3(BJ) against ωB97M-V": {"on_each_member's_sign": {"agree": 4, "disagree": 0}, "on_each_pair's_order": {"agree": 6, "disagree": 0}, "mean_difference": 0.0725, "mean_absolute_difference_as_percent_of_the_mean_size": 1.8, "mean_absolute_difference_in_changes_between_members_as_percent_of_their_mean_size": 3.3}, "CCSD(T) against ωB97M-V": {"on_each_member's_sign": {"agree": 2, "disagree": 0}, "on_each_pair's_order": {"agree": 1, "disagree": 0}, "mean_difference": -0.045, "mean_absolute_difference_as_percent_of_the_mean_size": 0.9, "mean_absolute_difference_in_changes_between_members_as_percent_of_their_mean_size": 3.2}}}]}